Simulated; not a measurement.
{"formula": "CaMgGe2S6", "space_group": "C2/c", "property": "orbital make-up of the electronic states", "method": {"name": "r²SCAN, with Löwdin's projections of the states", "program": "our DFT code", "known_error": "In our tests on 61 crystals, our DFT code and VASP agreed within 0.05 eV on a centre and 1 point on a share nine times in ten, but another choice of orbitals often changes a share by 10 to 60% of itself, and typically moves a centre by 0.1 eV, or by 0.3 for an early metal's d and 0.7 for a metal's p."}, "notes": ["Our DFT code projects the states on free atoms' orbitals, made orthogonal by Löwdin's method, and our own script averages over energy, so counts and shares are approximate.", "A shell's centre is the mean energy of the middle 80% of its filled states, over all its element's atoms, and its marks are the means around their 10% and 90% points. Its count includes its share of the bonds, so a formally empty shell has one too.", "Energies are from the valence-band top, and states are counted down to −17 eV. A shell may have gaps between its marks, so its centre is a mean and needn't be a level. Weight in a distant band can pull a mark far out, and the centre too.", "The shares of the highest filled and the lowest empty state are means over any states that are degenerate with them. Those within 0.3 eV can differ, since a flatter band nearby can outweigh that state.", "The rest of the states lies in shells that aren't named, such as most elements' outer s, or in no orbital, as between the atoms. Most metals' empty p shells aren't projected on, so their neighbours' counts and shares take in part of that weight.", "The empty d shell of Ca is projected on for the shares, and not for the counts.", "The d shell of Ca is wide enough to take in part of the neighbours' states, so its weight in the filled states can be too high.", "The remaining notes are on the crystal's structure and ground state.", "The gap in r²SCAN is typically 20 to 30% too narrow, by our tests."], "values": {"filled_shells": {"Ge 4s": {"electrons_per_atom": 1.2, "centre_eV": -10.43, "lower_mark_eV": -14.5, "upper_mark_eV": -6.7}, "Ge 4p": {"electrons_per_atom": 2.1, "centre_eV": null, "lower_mark_eV": null, "upper_mark_eV": -2.9}, "S 3p": {"electrons_per_atom": 4.8, "centre_eV": -2.44, "lower_mark_eV": -5.4, "upper_mark_eV": -0.8}}, "shares_within_0.3_eV_of_the_valence_band_top_percent": {"S 3p": 95, "Ca 3d": 1, "Ge 4p": 1, "the rest": 2}, "shares_within_0.3_eV_of_the_conduction_band_bottom_percent": {"S 3p": 39, "Ge 4s": 29, "Ge 4p": 6, "Ca 3d": 6, "the rest": 20}, "shares_of_the_highest_filled_state_percent": {"S 3p": 97, "Ca 3d": 1, "the rest": 2}, "shares_of_the_lowest_empty_state_percent": {"S 3p": 34, "Ge 4s": 28, "Ge 4p": 5, "Ca 3d": 4, "the rest": 29}}, "structure": {"cell": {"a": 12.172, "b": 11.917, "c": 6.384, "beta": 101.38}, "sites": [["Ca", "4e", 0, 0.102, 0.25], ["Mg", "4e", 0, 0.7175, 0.25], ["Ge", "8f", 0.1989, 0.4144, 0.2758], ["S", "8f", 0.1169, 0.0965, 0.6705], ["S", "8f", 0.1261, 0.2673, 0.1052], ["S", "8f", 0.1401, 0.426, 0.5953]], "relaxed_in": "r²SCAN", "starting_structure": "a calculated one from the Alexandria database"}, "ground_state": {"method": "r²SCAN", "program": "our DFT code", "energy_above_hull_meV_per_atom": 94, "magnetic_order": "none"}, "notes_on_the_results": {"notes": ["Part of Ge 4p lies far down, among the s bands, which pull its lower mark down to −12.9 eV, and can pull its centre too, which comes out at −6.57 eV, so neither is given as a value."]}, "run_times": {"this_property": ["Our DFT code, r²SCAN single point with density of states, 2 runs (20 atoms, 36 k-points, 441-point k-mesh for the density of states): 34 to 41 s each on 16 vCPUs (AMD EPYC).", "Of these, the runs added for the analysis of the shells (methods run: r²SCAN) used 9.1 vCPU-minutes.", "Of these, the runs added for the analysis of the band edges (methods run: r²SCAN) used 11 vCPU-minutes.", "A calculation may also rest on runs that weren't added for it."]}}